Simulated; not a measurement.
{"formula": "SnO2", "space_group": "P4_2/mnm", "property": "point defect", "of": {"defect": "Pb on Sn's site"}, "method": {"name": "HSE06 supercell at one k-point, with the atoms relaxed from where r²SCAN left them after a search in PBEsol, and corrected for its size, with r²SCAN's changes of energy in a larger supercell of 144 atoms", "program": "VASP 6.6.1, with our DFT code for the band gap and the permittivities, and pydefect 0.10.1 for the correction", "known_error": "This sort of defect wasn't checked systematically, but donors' levels deeper than 0.1 eV were 0.3 eV from measured ones on average, and anion vacancies' 0.5 eV; those tests had no larger supercell and no relaxation in the hybrid. This method failed a later check on impurities of many sorts, though it would have passed without the cases in Ge. It missed 11 of 52 measured levels, and we allowed at most a fifth. With each missed one put at a band edge, it was off by 17% of the gap on average, and a guess of mid-gap by 24%. That leaves out 54 more, which it hadn't settled or hadn't been run for. Of the 33 in hosts other than Ge it missed 2, and was off by 9%, against that guess's 24%."}, "notes": ["Charges from +2 to −2 were calculated, in a supercell of 72 atoms whose images lie 9.5 Å apart. There, at one mean-value k-point, away from Γ, VASP relaxed 19 defect structures with PBEsol, and then, with r²SCAN, the best at each charge that the defect held. A relaxation stops, often at its first step in the second functional, once it is predicted to gain under 4 meV more in the first or 8 meV in the second, and that gain is counted. One that runs out of steps may have up to 50 meV left. The size correction (after Kumagai and Oba) uses a static permittivity of 9.6 to 11.9 by axis.", "Spin–orbit coupling is left out, and could move a level in the 6p shell of Pb by half an eV or more, though hardly one in its 6s shell.", "An electron that might trap itself beside it wasn't sought. Only the nearest neighbours are listed, so longer bonds may be left out.", "The remaining notes are on the crystal's structure and ground state.", "The gap of an oxide of Zn, Cd, In or tetravalent Sn in r²SCAN is often half the real one."], "caution": "Some of these results are doubtful; see the notes after them.", "structure": {"cell": {"a": 4.76, "c": 3.201}, "sites": [["Sn", "2a", 0, 0, 0], ["O", "4f", 0.3059, 0.3059, 0]], "relaxed_in": "r²SCAN", "starting_structure": "a measured one from the Crystallography Open Database"}, "values": {"host_band_gap_eV": 2.84, "stable_charges": [0], "further_charges_may_be_stable": true, "transition_levels": []}, "ground_state": {"method": "r²SCAN", "program": "our DFT code", "energy_above_hull_meV_per_atom": 0, "magnetic_order": "none"}, "notes_on_the_results": {"notes": ["VASP then relaxed the perfect cell and three of the defect's structures in HSE06, on the same lattice. The perfect cell's atoms hardly moved. The valence-band top is the perfect cell's highest level, moved by r²SCAN's step from its k-point to the true top, and the gap of 2.8 eV is HSE06's by our DFT code. These values leave out spin–orbit coupling, which hardly changes the ground state's gap.", "The study in r²SCAN has these doubts. A hole traps itself beside it by 0.06 eV, and in the perfect crystal by 0.19 eV, so the defect hardly binds it, and the energy and levels at a charge of +1 aren't counted. The hybrid started only from its structures, so a level beside a charge of +1 isn't settled here either.", "With r²SCAN, VASP also relaxed the states that are stable or nearly so in a larger supercell, of 144 atoms whose images lie 13.5 Å apart, and corrected them likewise. That changed their energies by −0.01 eV at +1 and 0.00 eV at 0. HSE06 wasn't run in that cell, and its energies at those charges are given the same changes.", "The defect is neutral at every Fermi level, with no level found in the gap. No positive state was found to be stable in the gap (though the crossing (+1/0) lies only 0.16 eV inside the valence band). No negative state was found to be stable in the gap.", "Counting from the valence-band top, the study from r²SCAN's energies, in the same gap, has (+1/0) at 0.06 eV. That study's energy at a charge of +1 isn't plain r²SCAN's, whose self-interaction tends to spread a carrier. The trapped hole's energy is taken from its orbital, as calculated in the same structure without that carrier. Not all of that study's levels are settled.", "At a charge of 0, it has 6 O at 2.13 Å, where Sn had 6 O at 2.06 Å.", "At a charge of +2 it can rearrange, but the best such structure that was found misses being stable by 0.62 eV where it comes nearest: it has 6 O at 2.03 to 2.40 Å, where Sn had 6 O at 2.06 Å, and lies 0.4 Å off the site, and one O atom has moved 1.1 Å off its site, and two O have formed a bond of 1.48 Å.", "The defect's own relaxation in HSE06 gained 0.06 eV at +2, 0.08 eV at +1 and 0.01 eV at 0.", "HSE06 often makes so wide a gap too narrow, by a few tenths of an eV or, in the widest, by over 2 eV, so levels may lie further from one edge or both than is given, and one just inside the true gap may be missed.", "The functionals r²SCAN and HSE06 agree that this defect stays neutral, with no donor or acceptor level. Further charges may be stable in HSE06. The defect has no settled list of charges in DD-RSH-CAM. No level has a value in two of them. These results aren't independent: each hybrid starts from r²SCAN's structures and spins and tries no other charge, and r²SCAN takes HSE06's band edges.", "Across a series of dopants on Sn's site in this crystal, r²SCAN, HSE06 and DD-RSH-CAM only partly agree on the trend of the levels that all three give as values. Among 12 dopants, 15 pairs of those levels have the same charges and lie at least 5% of the gap apart in some functional, and all three put 10 of these pairs in the same order. That leaves out any level that one of them doesn't settle, on which they may agree less. On whether a dopant can turn positive, negative, both or neither anywhere in the gap, they agree for 8 of the 12 whose stable charges all three give."]}, "run_times": {"this_property": ["Our DFT code, r²SCAN single point (6 atoms, 175 k-points): 2 s on 4 vCPUs (AMD EPYC).", "Our DFT code, HSE06 single point (6 atoms, 175 k-points): 9 s on 16 vCPUs (AMD EPYC).", "Our DFT code, r²SCAN single point with band energies (6 atoms, 250 k-points, bands at 4 k-points): 5 s on 4 vCPUs (AMD EPYC).", "Our DFT code, r²SCAN DFPT Γ-point phonons, permittivity and Born charges with their ground state (6 atoms, 192 k-points, further k-points of its own for the field's response): 4 s on one H100 GPU.", "pydefect, finite-size charge corrections, 23 runs: 2 to 6 s each on 4 vCPUs (AMD EPYC), summing to 71 s.", "Its runs, timed or not, include those on the perfect crystal, and the semilocal search for the defect's structures."]}}